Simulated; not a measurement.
{"formula": "AgCuS", "space_group": "Pnma", "property": "point defect", "of": {"defect": "Ag vacancy"}, "method": {"name": "HSE06 supercell at one k-point, with the atoms held where r²SCAN left them after a search in PBEsol, and corrected for its size", "program": "VASP 6.6.1, with our DFT code for the band gap and the permittivities, and pydefect 0.10.1 for the correction"}, "notes": ["A shallow level's depth isn't the hybrid's own, since the model takes its mass and permittivity from the study in r²SCAN.", "The remaining notes are on the crystal's structure and ground state.", "A measured crystal that otherwise matches it is reported with a distortion to a lower symmetry, which the calculated one lacks.", "r²SCAN puts Cu's and Ag's filled d levels too high, so such a compound's gap is typically 0.6 to 1.1 eV too narrow, and can close."], "caution": "Some of these results are doubtful; see the notes after them.", "values": {"host_band_gap_eV": 1.22, "stable_charges": [0, -1], "transition_levels": [{"charges": "0/-1", "above_valence_band_eV": 0.03, "below_conduction_band_eV": 1.19, "kind": "shallow acceptor"}]}, "structure": {"cell": {"a": 8.156, "b": 3.98, "c": 6.577}, "sites": [["Ag", "4c", 0.0127, 0.25, 0.1787], ["Cu", "4c", 0.24, 0.25, 0.8015], ["S", "4c", 0.2268, 0.25, 0.4519]], "relaxed_in": "r²SCAN", "starting_structure": "a measured one from the Crystallography Open Database"}, "ground_state": {"method": "r²SCAN", "program": "our DFT code", "energy_above_hull_meV_per_atom": 17, "magnetic_order": "none"}, "notes_on_the_results": {"notes": ["Charges from +1 to −1 were calculated, in a supercell of 48 atoms whose images lie 10.3 Å apart. There, at one mean-value k-point, away from Γ, VASP relaxed ten defect structures with PBEsol, and then, with r²SCAN, the best at each charge that the defect held. A relaxation stops, often at its first step in the second functional, once it is predicted to gain under 4 meV more in the first or 8 meV in the second, and that gain is counted. One that runs out of steps may have up to 50 meV left. The size correction (after Kumagai and Oba) uses a static permittivity of 12 to 22 by axis. Of two sites it is on the one that is lowest at a charge of −1, by 0.00 eV in PBEsol. Its other charges were started only there, and on another site its levels may differ.", "VASP then ran HSE06 on two of the defect's structures and on the perfect cell, with the atoms held. Those are the states that were stable in r²SCAN or might become so, and the hybrid hasn't tested any other charge. The valence-band top is the perfect cell's highest level, moved by r²SCAN's step from its k-point to the true top, and the gap of 1.2 eV is HSE06's by our DFT code.", "As the Fermi level rises through the gap, the defect's charge goes from 0 to −1. (0/−1) is shallow: no deeper state of its hole was found, and a hydrogen-like model with a calculated band mass of 0.58 free-electron masses binds it by roughly 0.033 eV. No positive state was found to be stable in the gap.", "Counting from the valence-band top, the study from r²SCAN's energies, in the same gap, has (0/−1) shallow, about 0.033 eV from the valence-band top by a hydrogen-like model.", "At a charge of −1, its 2 nearest S (at first 2.50 Å away) move about 0.1 Å inwards, and its 4 nearest Cu (at first 2.87 to 2.95 Å away) move by under 0.05 Å on average.", "In HSE06 some of the charge is in a band at a charge of 0, so that state is left out.", "These further numbers aren't settled. A state at a charge of 0 isn't counted, since some of the charge is in a band. If it is counted, then by HSE06's own states, at 0 and −1, (0/−1) lies 0.10 eV above the valence-band top. The energy of so spread a hole depends on the cell. At its one k-point, the perfect crystal's highest filled level lies 0.36 eV below the valence-band top, and the hole gains up to 0.15 eV by exchange with itself.", "The remaining notes are on the crystal's structure and ground state.", "The crystal's relaxation began in space group Pmc2_1 with 12 atoms in the primitive cell, and ended within 0.03 Å of the higher symmetry of space group Pnma."], "on_the_method": {"known_error": "This sort of defect wasn't checked systematically, but donors' levels deeper than 0.1 eV were 0.3 eV from measured ones on average, and anion vacancies' 0.5 eV."}}, "run_times": {"this_property": ["Our DFT code, r²SCAN single point, 2 runs (12 atoms): 11 s (54 k-points) and 27 s (200 k-points) on 4 vCPUs (AMD EPYC).", "Our DFT code, HSE06 single point with band energies (12 atoms, 72 k-points, bands at 2 k-points): 1.9 min on 16 vCPUs (AMD EPYC).", "Our DFT code, r²SCAN single point with band energies (12 atoms, 108 k-points, bands at 4 k-points): 17 s on 4 vCPUs (AMD EPYC).", "Our DFT code, r²SCAN DFPT Γ-point phonons, permittivity and Born charges with their ground state (12 atoms, 200 k-points, further k-points of its own for the field's response): 2.9 min on 16 vCPUs (AMD EPYC).", "pydefect, finite-size charge corrections, 10 runs: 2 to 3 s each on 4 vCPUs, summing to 21 s.", "Its runs, timed or not, include those on the perfect crystal, and the semilocal search for the defect's structures."]}}